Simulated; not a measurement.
{"formula": "Sr3As14", "space_group": "P2_1/c", "property": "spin–orbit splittings at the band edges", "method": {"name": "r²SCAN with spin–orbit coupling", "program": "dft", "known_error": "In our tests on 11 semiconductors with no atom heavier than tellurium, r²SCAN's split-off energies were typically 5% under the measured ones (in Carrier and Wei, arXiv:cond-mat/0403409), while its gaps are usually too narrow, and its spin splittings have had only one test against measurement (Sakano et al., arXiv:1205.3005)."}, "notes": ["The bands, and so the gap, were made self-consistent with spin–orbit coupling, with no atom moved.", "The crystal has an inversion, which with time reversal keeps every level twofold, so no band's spins are split.", "Coordinates of k are in the reciprocal axes of the conventional cell.", "The remaining notes are on the crystal's structure and ground state.", "The gap in r²SCAN+rVV10 is typically 20 to 30% too narrow, by our tests."], "values": {"r²SCAN_gap_without_the_coupling_eV": 1.31, "r²SCAN_gap_with_the_coupling_eV": 1.31, "valence_top_at": "near k = (0.37, 0, −0.37)", "conduction_bottom_at": "near k = (0.47, 0, −0.16)", "valence_spin_splitting_meV": 0, "valence_spin_splitting_coefficient_α_eV_Å": 0, "conduction_spin_splitting_meV": 0, "conduction_spin_splitting_coefficient_α_eV_Å": 0}, "structure": {"cell": {"a": 6.688, "b": 13.432, "c": 11.88, "beta": 123.93}, "sites": [["Sr", "2a", 0, 0, 0], ["Sr", "4e", 0.1994, 0.1627, 0.3796], ["As", "4e", 0.0228, 0.1418, 0.6368], ["As", "4e", 0.2509, 0.2222, 0.1298], ["As", "4e", 0.2725, 0.5097, 0.1859], ["As", "4e", 0.3002, 0.0773, 0.8757], ["As", "4e", 0.342, 0.7136, 0.7209], ["As", "4e", 0.3518, 0.6809, 0.5223], ["As", "4e", 0.4008, 0.5504, 0.8263]], "relaxed_in": "r²SCAN+rVV10", "starting_structure": "a guess, made by putting other elements into another crystal's structure, and relaxing or resizing it with learned potentials"}, "ground_state": {"method": "r²SCAN+rVV10", "program": "dft", "energy_above_hull_meV_per_atom": 24, "magnetic_order": "none"}, "notes_on_the_results": {"notes": ["Without the coupling, neither edge is a threefold level that lies clear of the other bands, so no split-off energy is given."]}, "run_times": {"this_property": ["r²SCAN single point (34 atoms, 12 k-points): 46 s on 4 vCPUs (Intel Xeon).", "r²SCAN single point (34 atoms, 48 k-points): 38 s on 16 vCPUs (Intel Xeon).", "r²SCAN single point with band energies, 4 runs (34 atoms, 12 k-points): from 14 s (bands at 14 k-points) to 60 s (bands at 42 k-points) on 16 vCPUs, summing to 2.6 min.", "r²SCAN+SOC single point with band energies (34 atoms, 12 k-points, with a search for the band edges over many further k-points): 42 s on 16 vCPUs (AMD EPYC).", "Together these used 65 vCPU-minutes."]}}